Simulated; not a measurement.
{"formula": "AgInO2", "space_group": "R-3m", "property": "relaxed structure and ground state", "method": {"name": "revPBE+D3", "program": "dft", "in_general": "The crystal is relaxed with density functional theory in a plane-wave PAW code, using revPBE+D3, with spin. That is revPBE, a GGA functional, with the D3(BJ) correction for dispersion forces. DFT starts from a learned potential's guess (PET-MAD or PET-OMat) where that lies near the starting structure, and from the starting structure too where the guess goes far. A few collinear magnetic orders are tried wherever a moment survives, and the relaxation keeps the starting symmetry unless such an order lowers it. All this is at 0 K, for perfectly ordered crystals, without zero-point energy, spin–orbit coupling or a Hubbard U."}, "structure": {"cell": {"a": 3.293, "c": 19.106}, "sites": [["Ag", "3a", 0, 0, 0], ["In", "3b", 0, 0, 0.5], ["O", "6c", 0, 0, 0.1094]], "relaxed_in": "revPBE+D3", "starting_structure": "a measured one from the Crystallography Open Database", "before_relaxation": {"space_group": "R-3m", "cell": {"a": 3.277, "c": 18.878}, "sites": [["Ag", "3a", 0, 0, 0], ["In", "3b", 0, 0, 0.5], ["O", "6c", 0, 0, 0.11]]}}, "values": {"volume_Å3_per_atom": 14.95, "density_g_per_cm3": 7.07, "formation_energy_eV_per_atom": -0.974, "band_gap_eV": 0.3, "least_direct_gap_eV": 1.02, "magnetic_order": "none"}, "measured": ["Measured at an unlisted temperature: a = 3.277 Å and c = 18.878 Å (Köhler and Jansen, Journal of Solid State Chemistry, 1987; COD 1509397). The relaxed volume is 2.2% larger. In the measured cell, the relaxed fractional coordinates put every atom within 0.02 Å of its measured place."], "notes_on_the_results": {"notes": ["Relaxed AgInO₂: space group R-3m, 4 atoms in the primitive cell, 14.95 Å³ per atom, 7.07 g/cm³", "Neighbours: Ag has 2 O at 2.09 Å (180° apart). In has 6 O at 2.19 Å [InO₆ octahedron, angles 83 to 97°]. O has 1 Ag at 2.09 Å and 3 In at 2.19 Å. The shortest Ag–Ag distance is 3.29 Å, In–In 3.29 Å and Ag–In 3.71 Å.", "Formation energy: −0.974 eV per atom, from fcc Ag (space group Fm-3m), fcc In (space group Fm-3m, not its usual form) and O₂ molecules.", "Magnetism: no moments. No lower state came from starting with parallel or opposed spins.", "Band gap (revPBE+D3): 0.30 eV, indirect, from the zone-boundary point k = (0, 0.5, 1) to Γ. The least direct gap is 1.02 eV, at Γ. Here k is in the reciprocal axes of the conventional cell."]}, "run_times": {"this_calculation": ["revPBE+D3 single point, 6 runs: from 2 s (4 atoms, 256 k-points, light settings) to 4 s (8 atoms, 128 k-points, spin-polarised, light settings) on 4 vCPUs (AMD EPYC), summing to 18 s.", "revPBE+D3 relaxation (4 atoms, 432 k-points, 5 steps): 5 s on 4 vCPUs (AMD EPYC).", "revPBE+D3 single point with band energies, 2 runs (4 atoms, 400 k-points): 3 s (bands at 33 k-points) and 4 s (bands at 214 k-points) on 4 vCPUs (AMD EPYC).", "s-dftd3, D3 dispersion energies at several volumes (4 atoms): 1 s on 4 vCPUs (Intel Xeon).", "Together these used 2.1 vCPU-minutes."]}}